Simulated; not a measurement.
{"formula": "LiCoS2", "space_group": "P-3m1", "property": "Bader charges", "method": {"name": "r²SCAN, with Bader's analysis of the density", "program": "our DFT code", "known_error": "In our tests on over 100 crystals, our DFT code's and VASP's mean charges of an element differed by 0.01 e in the median, and by about 0.3 e at most, in perchlorates, where our DFT code's match a calculation with all the electrons."}, "notes": ["A Bader charge is not an oxidation state: in a salt it's usually smaller, and in an alloy it also counts how the atoms share the space.", "Our own script averages the atoms' charges, and gives any maximum of the density on a bond between two like atoms of a non-metal or metalloid to those atoms."], "caution": "The crystal's structure or ground state is in some doubt; see the notes after the results.", "values": {"mean_charges_e": {"Li": 0.89, "Co": 0.81, "S": -0.85}, "mean_basin_volumes_Å3": {"Li": 3.5, "Co": 9.1, "S": 22.1}}, "structure": {"cell": {"a": 3.383, "c": 5.724}, "sites": [["Li", "1a", 0, 0, 0], ["Co", "1b", 0, 0, 0.5], ["S", "2d", "1/3", "2/3", 0.2948]], "relaxed_in": "r²SCAN", "starting_structure": "a calculated one from the Materials Project"}, "ground_state": {"method": "r²SCAN", "program": "our DFT code", "energy_above_hull_meV_per_atom": 0, "magnetic_order": "none"}, "notes_on_the_results": {"notes": ["The remaining notes are on the crystal's structure and ground state.", "Learned potentials relaxed some other structures of this formula and put them higher, and DFT didn't calculate them, so one may still be lower.", "At its size, the gap in r²SCAN is typically 20 to 40% too narrow, by our tests, and can be under half the real one."]}, "run_times": {"this_property": ["Our DFT code, r²SCAN single point with Bader charges (4 atoms, 847 k-points): 7 s on 4 vCPUs (Intel Xeon)."]}}